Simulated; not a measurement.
{"formula": "Ba2Cd2O2SeS", "space_group": "P3m1", "property": "orbital make-up of the electronic states", "method": {"name": "r²SCAN+rVV10, with Löwdin's projections of the states", "program": "our DFT code", "known_error": "In our tests on 61 crystals, our DFT code and VASP agreed within 0.05 eV on a centre and 1 point on a share nine times in ten, but another choice of orbitals often changes a share by 10 to 60% of itself, and typically moves a centre by 0.1 eV, or by 0.3 for an early metal's d and 0.7 for a metal's p."}, "notes": ["Our DFT code projects the states on free atoms' orbitals, made orthogonal by Löwdin's method, and our own script averages over energy, so counts and shares are approximate.", "A shell's centre is the mean energy of the middle 80% of its filled states, over all its element's atoms, and its marks are the means around their 10% and 90% points. Its count includes its share of the bonds, so a formally empty shell has one too.", "What a shell has below the lowest energy that is counted, as in the 2s bands of N, O and F, is left out, so its count can be short.", "In our tests against measurement (in arXiv:1505.05245 and arXiv:2007.11150), r²SCAN put the d states of Zn and Cd 1.6 to 3.2 eV too high.", "Energies are from the valence-band top, and states are counted down to −12 eV, or −17 for Ba 5p and Cd 4d. A shell may have gaps between its marks, so its centre is a mean and needn't be a level. Weight in a distant band can pull a mark far out, and the centre too.", "The shares of the highest filled and the lowest empty state are means over any states that are degenerate with them. Those within 0.3 eV can differ, since a flatter band nearby can outweigh that state.", "The empty d shell of Ba is projected on for the shares, and not for the counts.", "The d shell of Ba is wide enough to take in part of the neighbours' states, so its weight in the filled states can be too high.", "These states are calculated without spin–orbit coupling, which would split Ba 5p and Se 4p.", "The remaining notes are on the crystal's structure and ground state.", "The gap of an oxide of Zn, Cd, In or tetravalent Sn in r²SCAN+rVV10 is often half the real one."], "caution": "Some of these results are doubtful; see the notes after them.", "values": {"filled_shells": {"Ba 5p": {"electrons_per_atom": 5.9, "centre_eV": -10.82, "lower_mark_eV": -11.3, "upper_mark_eV": -10.0}, "Cd 4d": {"electrons_per_atom": 10.0, "centre_eV": -7.35, "lower_mark_eV": -7.6, "upper_mark_eV": -6.9}, "O 2p": {"electrons_per_atom": 5.4, "centre_eV": -1.09, "lower_mark_eV": -3.4, "upper_mark_eV": -0.4}, "Se 4p": {"electrons_per_atom": 5.3, "centre_eV": -1.58, "lower_mark_eV": -4.0, "upper_mark_eV": -0.3}, "S 3p": {"electrons_per_atom": 5.3, "centre_eV": -1.89, "lower_mark_eV": -4.3, "upper_mark_eV": -0.6}}, "shares_within_0.3_eV_of_the_valence_band_top_percent": {"Se 4p": 45, "O 2p": 38, "S 3p": 5, "Cd 4d": 4, "Ba 5d": 3, "the rest": 4}, "shares_within_0.3_eV_of_the_conduction_band_bottom_percent": {"O 2p": 6, "S 3p": 6, "Se 4p": 3, "Ba 5d": 3, "the rest": 83}, "shares_of_the_highest_filled_state_percent": {"Se 4p": 81, "O 2p": 8, "Cd 4d": 5, "S 3p": 2, "Ba 5d": 1, "the rest": 2}, "shares_of_the_lowest_empty_state_percent": {"O 2p": 5, "S 3p": 3, "Se 4p": 2, "Ba 5d": 2, "the rest": 88}}, "structure": {"cell": {"a": 4.248, "c": 12.401}, "sites": [["Ba", "1a", 0, 0, 0], ["Ba", "1b", "1/3", "2/3", 0.4889], ["Cd", "1c", "2/3", "1/3", 0.2603], ["Cd", "1c", "2/3", "1/3", 0.7715], ["O", "1c", "2/3", "1/3", 0.4311], ["O", "1c", "2/3", "1/3", 0.9425], ["Se", "1a", 0, 0, 0.6885], ["S", "1b", "1/3", "2/3", 0.1908]], "relaxed_in": "r²SCAN+rVV10", "starting_structure": "a calculated one from the Open Quantum Materials Database"}, "ground_state": {"method": "r²SCAN+rVV10", "program": "our DFT code", "energy_above_hull_meV_per_atom": 2, "magnetic_order": "none"}, "notes_on_the_results": {"notes": ["The highest energy at which Ba 5p holds most of the states is −10.30 eV, and the next band begins 2.55 eV above that.", "The rest of the states lies in shells that aren't named, such as most elements' outer s, or in no orbital, as between the atoms. At the conduction-band bottom it is so large that the named shells are a poor description. Most metals' empty p shells aren't projected on, so their neighbours' counts and shares take in part of that weight."]}, "run_times": {"this_property": ["Our DFT code, r²SCAN+rVV10 single point with density of states, 2 runs (8 atoms, 147 k-points, 1,125-point k-mesh for the density of states): 28 to 45 s each on 16 vCPUs (Intel Xeon).", "Of these, the runs added for the analysis of the shells (methods run: r²SCAN+rVV10) used 7.5 vCPU-minutes.", "Of these, the runs added for the analysis of the band edges (methods run: r²SCAN+rVV10) used 12 vCPU-minutes.", "A calculation may also rest on runs that weren't added for it."]}}